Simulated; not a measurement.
{"formula": "ZrTi5Ni6", "space_group": "Cmmm", "property": "orbital make-up of the electronic states", "method": {"name": "r²SCAN, with Löwdin's projections of the states", "program": "our DFT code", "known_error": "In our tests on 61 crystals, our DFT code and VASP agreed within 0.05 eV on a centre and 1 point on a share nine times in ten, but another choice of orbitals often changes a share by 10 to 60% of itself, and typically moves a centre by 0.1 eV, or by 0.3 for an early metal's d and 0.7 for a metal's p."}, "notes": ["Our DFT code projects the states on free atoms' orbitals, made orthogonal by Löwdin's method, and our own script averages over energy, so counts and shares are approximate.", "A shell's centre is the mean energy of the middle 80% of its filled states, over all its element's atoms, and its marks are the means around their 10% and 90% points. Its count includes its share of the bonds, so a formally empty shell has one too.", "Energies are from the Fermi level, and states are counted down to −12 eV, or −17 for Zr 4d and Ti 3d. A shell may have gaps between its marks, so its centre is a mean and needn't be a level. Weight in a distant band can pull a mark far out, and the centre too.", "Densities of states are of both spins, and are converged to about 5%, except beside narrow peaks and in dips. Those at the Fermi level are averaged over about 0.1 eV, so beside a steep edge they take in its tail.", "The rest of the states lies in shells that aren't named, such as most elements' outer s, or in no orbital, as between the atoms. Most metals' empty p shells aren't projected on, so their neighbours' counts and shares take in part of that weight.", "The remaining notes are on the crystal's structure and ground state.", "r²SCAN can give a metal moments that are too large, or that the real one lacks, and can choose the wrong order."], "structure": {"cell": {"a": 4.165, "b": 12.491, "c": 6.429}, "sites": [["Zr", "2a", 0, 0, 0], ["Ti", "2d", 0, 0, 0.5], ["Ti", "4i", 0, 0.3243, 0], ["Ti", "4j", 0, 0.3339, 0.5], ["Ni", "4l", 0, 0.5, 0.284], ["Ni", "8n", 0, 0.1679, 0.2847]], "relaxed_in": "r²SCAN", "starting_structure": "a calculated one from the Alexandria database"}, "values": {"filled_shells": {"Zr 4d": {"electrons_per_atom": 3.2, "centre_eV": -2.32, "lower_mark_eV": -4.3, "upper_mark_eV": -0.3}, "Ti 3d": {"electrons_per_atom": 2.9, "centre_eV": -2.23, "lower_mark_eV": -4.2, "upper_mark_eV": -0.3}, "Ni 3d": {"electrons_per_atom": 8.8, "centre_eV": -2.46, "lower_mark_eV": -3.6, "upper_mark_eV": -1.2}}, "states_at_the_fermi_level_per_eV_per_atom": 0.72, "mean_states_per_eV_per_atom_in_ranges_from_the_fermi_level": {"−1.5 to 0 eV": 0.8, "−0.3 to 0 eV": 0.84, "0 to 0.3 eV": 0.82, "0 to 1.5 eV": 1.14}, "shares_at_the_fermi_level_percent": {"Ti 3d": 43, "Ni 3d": 30, "Zr 4d": 10, "the rest": 17}, "states_at_the_fermi_level_per_eV_per_atom_of_its_element": {"Zr 4d": 0.85, "Ti 3d": 0.74, "Ni 3d": 0.43}}, "ground_state": {"method": "r²SCAN", "program": "our DFT code", "energy_above_hull_meV_per_atom": 61, "magnetic_order": "antiferromagnetic"}, "notes_on_the_results": {"notes": ["Within 1.5 eV of the Fermi level the density of states, per eV and atom and averaged over about 0.1 eV, is highest (1.49) at +0.75 eV. Within 1.5 eV of the Fermi level it is lowest (0.48) at −1.35 eV."]}, "run_times": {"this_property": ["Our DFT code, r²SCAN single point with density of states (24 atoms, 243 k-points, 1,445-point k-mesh for the density of states, spin-polarised): 7.0 min on 16 vCPUs (AMD EPYC)."]}}